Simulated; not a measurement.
{"formula": "AsO2", "space_group": "P2_1/m", "property": "electric field gradients and quadrupole couplings", "method": {"name": "r²SCAN+rVV10", "program": "dft", "known_error": "In our tests on 74 crystals, 83 quadrupole couplings of various elements lay typically 10% from the measured ones, and within 25% four times in five, though small ones can be far off."}, "notes": ["The gradients are for atoms at rest. Vzz is the tensor's principal value of largest size. A coupling is the size of eQVzz/h, for the isotope's tabulated quadrupole moment Q (Stone, IAEA, INDC(NDS)-0833, 2021). A site's number counts its element's sites in the structure's order.", "The remaining notes are on the crystal's structure and ground state.", "The gap in r²SCAN+rVV10 is typically 20 to 30% too narrow, by our tests."], "caution": "Some of these results are doubtful; see the notes after them.", "structure": {"cell": {"a": 4.611, "b": 6.761, "c": 5.31, "beta": 91.56}, "sites": [["As", "2e", 0.208, 0.25, 0.21], ["As", "2e", 0.7121, 0.25, 0.6156], ["O", "2e", 0.3454, 0.25, 0.5373], ["O", "2e", 0.8387, 0.25, 0.3121], ["O", "4f", 0.2058, 0.5519, 0.2124]], "relaxed_in": "r²SCAN+rVV10", "starting_structure": "a calculated one from the Alexandria database"}, "values": {"sites": {"As1": {"Vzz_1e21_V_per_m2": -25.9, "asymmetry": 0.25, "Vzz_axis": "at 48° to its shortest bond (to O)", "isotope": "75As", "quadrupole_coupling_size_MHz": 195, "highest_NQR_line_MHz": 98.4}, "As2": {"Vzz_1e21_V_per_m2": 8.76, "asymmetry": 0.96, "Vzz_axis": "at 88° to its shortest bond (to O)", "isotope": "75As", "quadrupole_coupling_size_MHz": 65.9, "highest_NQR_line_MHz": 37.7}, "O1": {"Vzz_1e21_V_per_m2": 13.4, "asymmetry": 0.79, "isotope": "17O", "quadrupole_coupling_size_MHz": 8.29, "highest_NQR_line_MHz": 2.27}, "O2": {"Vzz_1e21_V_per_m2": 14.6, "asymmetry": 0.64, "isotope": "17O", "quadrupole_coupling_size_MHz": 9.01, "highest_NQR_line_MHz": 2.53}, "O3": {"Vzz_1e21_V_per_m2": 15.6, "asymmetry": 0.13, "isotope": "17O", "quadrupole_coupling_size_MHz": 9.64, "highest_NQR_line_MHz": 2.88}}}, "ground_state": {"method": "r²SCAN+rVV10", "program": "dft", "energy_above_hull_meV_per_atom": 33, "magnetic_order": "none"}, "notes_on_the_results": {"notes": ["By Löwdin's projections, As1's p orbital along the axis of Vzz holds 0.84 electrons, and the two across it 0.54 each on average; As2's p orbital along the axis of Vzz holds 0.67 electrons, and the two across it 0.66 each on average. These counts move charge from anions to cations, so they compare only between sites with like neighbours, and to about 0.03 electron. In our tests such counts followed large changes of a gradient, but not always those of about 10%.", "Where the asymmetry is near 1, Vzz's sign and axis say little.", "The remaining notes are on the crystal's structure and ground state.", "The crystal lies 33 meV per atom above another structure of this formula, a measured one (COD 9007637) in space group Pnma."]}, "run_times": {"this_property": ["r²SCAN+rVV10 single point with electric field gradients (12 atoms, 224 k-points): 9 s on 16 vCPUs (AMD EPYC).", "r²SCAN+rVV10 single point (12 atoms, 224 k-points): 13 s on 16 vCPUs (AMD EPYC).", "Together these used 5.9 vCPU-minutes."]}}